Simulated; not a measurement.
{"formula": "Fe2O3", "space_group": "R-3c", "property": "the elastic constants, and the bulk, shear and Young's moduli", "method": {"name": "small strains, starting from the crystal as relaxed in r²SCAN", "program": "VASP 6.6.1", "run_in": "r²SCAN", "as_run": ["VASP strained the relaxed crystal, in r²SCAN."], "in_general": "The cell is strained slightly along each independent direction, its atoms are relaxed, and the elastic constants are read from the stresses, in the ground state's own method and magnetic order. The moduli are Hill's means for a dense polycrystal at 0 K. They say how a perfect crystal gives at first, and nothing of when it yields or breaks. Our DFT code, VASP or ABINIT gives the forces and stresses, and our own scripts fit the constants to them. Outside our DFT code they also relax the atoms, and they correct VASP's stress for its cutoff."}, "notes": ["VASP strained the relaxed crystal, in r²SCAN."], "structure": {"cell": {"a": 5.004, "c": 13.752}, "sites": [["Fe", "12c", 0, 0, 0.1444], ["O", "18e", 0.3075, 0, 0.25]], "relaxed_in": "r²SCAN", "starting_structure": "a measured one from the Crystallography Open Database"}, "values": {"bulk_modulus_in_GPa": 211, "shear_modulus_in_GPa": 89, "Young's_modulus_in_GPa": 234}, "notes_on_the_results": {"notes": ["Elastic constants in GPa (atoms relaxed under strains of about 1%, x along a and y in the plane of a and b): C₁₁ = 352, C₁₂ = 164, C₁₃ = 140, C₃₃ = 313, C₄₄ = 83.1, C₁₄ = 14.5.", "A polycrystal, by Hill's mean: bulk modulus 211 GPa, shear modulus 88.9 GPa, Young's modulus 234 GPa, Poisson's ratio 0.32."]}, "run_times": {"this_calculation": ["The learned potential PET-OMat, finite-difference Hessian to precondition DFT's relaxation, 5 runs (10 atoms): 10 to 11 s each on 4 vCPUs (AMD EPYC), summing to 52 s.", "VASP, r²SCAN relaxation in a fixed cell for the elastic constants, 5 runs (10 atoms, 6×6×6 k-mesh, spin-polarised): from 9.3 min (2 steps) to 24 min (3 steps) on 16 vCPUs, summing to 82 min.", "Together these used 22 vCPU-hours."]}}